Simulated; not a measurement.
{"formula": "Mg3Sb2", "space_group": "P-3m1", "property": "relaxed structure and ground state", "method": {"name": "BEEF-vdW", "program": "VASP 6.6.1", "in_general": "The crystal is relaxed with density functional theory in VASP, a plane-wave PAW code, using BEEF-vdW, a nonlocal van der Waals functional that was trained on molecules, solids and surfaces, with spin. DFT starts from a learned potential's guess (PET-MAD or PET-OMat) where that lies near the starting structure, and from the starting structure too where the guess goes far. A few collinear magnetic orders are tried wherever a moment survives, and the relaxation keeps the starting symmetry unless such an order lowers it. All this is at 0 K, for perfectly ordered crystals, without zero-point energy, spin–orbit coupling or a Hubbard U. VASP gives the energies, forces and stresses, and our own optimiser moves the atoms and the cell, with the stress corrected for the finite cutoff."}, "structure": {"cell": {"a": 4.619, "c": 7.337}, "sites": [["Mg", "1a", 0, 0, 0], ["Mg", "2d", "1/3", "2/3", 0.3687], ["Sb", "2d", "1/3", "2/3", 0.7732]], "relaxed_in": "BEEF-vdW", "starting_structure": "a measured one from the Crystallography Open Database", "before_relaxation": {"space_group": "P-3m1", "cell": {"a": 4.573, "c": 7.229}, "sites": [["Mg", "1a", 0, 0, 0], ["Mg", "2d", "1/3", "2/3", 0.37], ["Sb", "2d", "1/3", "2/3", 0.765]]}}, "values": {"volume_Å3_per_atom": 27.11, "density_g_per_cm3": 3.88, "formation_energy_eV_per_atom": -0.35, "band_gap_eV": 0.15, "least_direct_gap_eV": 1.05, "magnetic_order": "none"}, "measured": ["Measured at an unlisted temperature: a = 4.573 Å and c = 7.229 Å (Zeitschrift für Physikalische Chemie, Abteilung B: Chemie der Elementarprozesse, Aufbau der Materie 21, 138, 1933; COD 1539534). Cells that old were often given in kX units, and so may be 0.2% too short. The relaxed volume is 3.5% larger. In the measured cell, the relaxed fractional coordinates put every atom within 0.06 Å of its measured place."], "notes_on_the_results": {"notes": ["Relaxed Mg₃Sb₂: space group P-3m1, 5 atoms in the primitive cell, 27.11 Å³ per atom, 3.88 g/cm³", "Neighbours: Mg1 has 6 Sb at 3.14 Å [octahedron, angles 85 to 95°]. Mg2 has 4 Sb (3 at 2.86 and 1 at 2.97 Å) and 3 Mg at 3.29 Å. Sb has 7 Mg (3 at 2.86, 1 at 2.97 and 3 at 3.14 Å).", "Formation energy: −0.350 eV per atom, from hcp Mg (space group P6_3/mmc) and rhombohedral Sb (space group R-3m).", "Magnetism: no moments survive from a start with parallel spins.", "Band gap (BEEF-vdW): 0.15 eV, indirect, from Γ to a point near k = (0.42, 0, 0.34). The least direct gap is 1.05 eV, at Γ. Here k is in the reciprocal axes of the conventional cell."]}, "run_times": {"this_calculation": ["VASP, BEEF-vdW single point, 2 runs (5 atoms): 27 s (36 k-points, spin-polarised, light settings) and 46 s (196 k-points) on 16 vCPUs.", "The learned potential PET-OMat, finite-difference Hessian to precondition DFT's relaxation, 2 runs (5 atoms): 9 to 11 s each on 4 vCPUs (Intel Xeon).", "VASP, BEEF-vdW relaxation, 2 runs (5 atoms, 3 steps): 1.7 min (196 k-points) and 1.9 min (100 k-points) on 16 vCPUs (AMD EPYC).", "VASP, BEEF-vdW single point with band energies (5 atoms, 196 k-points, bands at 198 k-points): 88 s on 16 vCPUs (Intel Xeon).", "Together these used 1.7 vCPU-hours."]}}